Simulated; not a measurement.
{"property": "formation energy and charge levels of a defect in a 2D semiconductor or insulator", "host": "monolayer MoS₂ (2H) under 2% biaxial compression", "formula": "MoS2", "defect": "an adatom of F", "symbol": "F_ad", "series": ["Adatoms on monolayer MoS₂ under 2% biaxial compression, with what is put in changing", "F_ad in monolayer MoS₂, with the biaxial strain changing"], "method": "Plane-wave PAW DFT in our DFT code, on a free-standing monolayer that repeats only in its plane, with no symmetry and no vibrations. r²SCAN+rVV10 made 85 rough relaxations in a cell of 48 sites at one k-point, from different sites, remade bonds, random moves and net spins, and from the lowest neutral shapes among 120 relaxations in the learned potential PET-MAD and in another. r²SCAN+rVV10 relaxed the lowest few at each charge in the main cell of 108 sites at Γ, and HSE06, which has no dispersion here, relaxed the lowest few of those, and each charge's shape at the next. r²SCAN+rVV10 also tried HSE06's lowest. rev-vdW-DF2 relaxed only r²SCAN+rVV10's lowest, or failing that HSE06's. Each of these three functionals has its own lattice, which is strained and held. Forces were brought under 0.025 eV/Å. The charges from −2 to +2 were tried. The screened hybrid is a single point on HSE06's structure. It is r²SCAN with a share of exact exchange that follows the sheet's calculated screening, from 6% at short range to 100% at long range. Spin–orbit coupling is only in the values that name it, which are single points with any moment along the normal. Each listed charge's lowest state in the main cell was tested by our DFT code's search for lower electronic states. A charged cell is corrected to a lone defect by our own form of the dielectric-slab correction (after Komsa and others, Phys. Rev. X 4, 031044), with r²SCAN+rVV10's static polarisabilities and the far atoms' potentials.", "lab_check_and_known_error": "This kind missed its lab check for levels, sites and ionisation energies, and passed it for the type of doping. The levels were measured by tunnelling in Mo and W dichalcogenides on substrates, while these sheets are free, and are themselves uncertain by 0.1 to 0.35 eV. With spin–orbit shifts added, HSE06's one-electron levels missed 21 measured depths by 0.30 eV on average (14% of the gap, against a mark of 10%), mostly by being shallower, and ordered 87% of clearly different pairs rightly. Its charge transition levels missed 12 by 0.29 eV (15%), the screened hybrid's by 0.27 (14%), and both ordered only 55% rightly. HSE06 had the measured type of doping in 24 of 26 cases, and the site, shape or spin in 10 of 14, some of them measured on thicker crystals, and two hosts' ionisation energies missed by 3% on average. Before doubtful measurements were set aside those were 25 of 29, 10 of 15 and, for three hosts, 6%. No formation energy was checked against a measurement. In r²SCAN+rVV10, and mostly in Mo and W dichalcogenides, a cell about twice as large moved formation energies and levels by 0.02 eV on average (under 1% of the mean energy or gap), though a shallow carrier's can move by 0.2. In that functional VASP repeated 49 formation energies to 0.02 eV on average (0.7% of their mean size), and 99 levels to under 0.01 eV (0.3% of the gap). In 59 cases from across this kind, a search with three times the starts found an HSE06 state that was over 0.1 eV lower (4% of a typical gap) at 10 of 195 charges, by up to 0.85 eV, though at none in a Mo or W dichalcogenide.", "definitions": "A defect counts as named while its guests stay near their sites and no other atom leaves its own by most of a bond. Other defects of the same atoms, such as swaps, weren't searched in full. Charge transition levels are thermodynamic, between the lowest shapes and spins found at each charge, and include the weakly screened energy of charging a sheet in vacuum. Of the band gaps, only the screened hybrid's and G₀W₀'s have that energy too, so a level just beyond another method's edge (a negative depth) can be inside a free sheet's gap. The screened hybrid's depths can be a few tenths of an eV too large, as its gap is mostly wider than G₀W₀'s and lacks spin–orbit coupling. A substrate or a dielectric would narrow the gap, and make donors and acceptors shallower. A carrier spreads over the cell if its mean weight on the outer half of the atoms is over 60% of that on all. A charge that is only such a carrier isn't counted, and a method that doesn't hold a charge has no value for its levels. A defect that is positive at mid-gap acts as a donor, and one that is negative as an acceptor, while a neutral one may still be a deep trap. There two charges are given where a level lies within 0.1 eV, and a neutral defect's spread carrier counts as given up. The screening length is 2π times the in-plane polarisability. One-electron levels are Kohn–Sham eigenvalues above that method's valence band, aligned by the far atoms with no charge correction. They're among the ten bands on either side of the last filled one, less those that spread over the cell. Without spin or spin–orbit coupling each holds two electrons. HSE06's solid reservoirs have r²SCAN+rVV10's cells, which are scaled to its own minimum unless they hold layers, chains or molecules. In a limit that is rich in one of the host's elements, the monolayer sets the other's, and no further compound is considered. A method in which the monolayer is unstable against its elements has no such limits. Heights count from the bent sheet, and nearest atoms are in Å from the defect's middle, with z along the normal. Moments are Hirshfeld's. A small v is a vacancy.", "notes": ["At the charge +2, r²SCAN+rVV10 didn't hold a further hole at the defect.", "At the charge -2, r²SCAN+rVV10 didn't hold a further electron at the defect."], "host_values": {"lattice_constants_Å": {"HSE06": [3.087], "r²SCAN+rVV10": [3.109], "rev-vdW-DF2": [3.107]}, "bonds_in_HSE06_Å": {"Mo–S": [2.37]}, "band_gap_eV": {"HSE06": 2.5, "screened hybrid": 3.01, "r²SCAN+rVV10": 2.03, "rev-vdW-DF2": 1.81, "r²SCAN+rVV10 with spin–orbit coupling": 1.92}, "valence_band_from_the_vacuum_eV": {"HSE06": -6.28, "screened hybrid": -6.58, "r²SCAN+rVV10": -6.1, "rev-vdW-DF2": -6.07, "r²SCAN+rVV10 with spin–orbit coupling": -6.03}, "static_screening_length_in_r²SCAN+rVV10_Å": 41.1, "formation_energy_eV_per_formula_unit": {"HSE06": -2.88, "r²SCAN+rVV10": -2.73, "rev-vdW-DF2": -2.64}}, "formation_energy_when_neutral_eV": {"from F₂ gas": {"HSE06": -0.22, "r²SCAN+rVV10": -0.51, "rev-vdW-DF2": -0.53}}, "energy_released_as_the_free_neutral_atom_joins_the_sheet_eV": {"HSE06": 1.0, "r²SCAN+rVV10": 1.37, "rev-vdW-DF2": 1.71}, "charge_with_the_Fermi_level_at_mid_gap": {"HSE06": "0", "screened hybrid": "0", "r²SCAN+rVV10": "0", "rev-vdW-DF2": "0 or -1"}, "charges_stable_within_the_gap": {"HSE06": [1, 0, -1], "screened hybrid": [1, 0, -1]}, "charge_transition_levels": [{"transition": "(+1/0)", "from_the_vacuum_eV": {"HSE06": -5.48, "screened hybrid": -5.59, "r²SCAN+rVV10": -5.6, "rev-vdW-DF2": -5.72, "r²SCAN+rVV10 with spin–orbit coupling": -5.6}, "above_the_valence_band_eV": {"HSE06": 0.81, "screened hybrid": 0.98, "r²SCAN+rVV10": 0.5, "rev-vdW-DF2": 0.35, "r²SCAN+rVV10 with spin–orbit coupling": 0.43}, "below_the_conduction_band_eV": {"HSE06": 1.69, "screened hybrid": 2.03, "r²SCAN+rVV10": 1.52, "rev-vdW-DF2": 1.46, "r²SCAN+rVV10 with spin–orbit coupling": 1.49}}, {"transition": "(0/-1)", "from_the_vacuum_eV": {"HSE06": -4.9, "screened hybrid": -4.95, "r²SCAN+rVV10": -4.98, "rev-vdW-DF2": -5.16, "r²SCAN+rVV10 with spin–orbit coupling": -4.98}, "above_the_valence_band_eV": {"HSE06": 1.39, "screened hybrid": 1.63, "r²SCAN+rVV10": 1.12, "rev-vdW-DF2": 0.91, "r²SCAN+rVV10 with spin–orbit coupling": 1.05}, "below_the_conduction_band_eV": {"HSE06": 1.11, "screened hybrid": 1.39, "r²SCAN+rVV10": 0.91, "rev-vdW-DF2": 0.9, "r²SCAN+rVV10 with spin–orbit coupling": 0.87}}], "agreement_of_the_methods": "HSE06, r²SCAN+rVV10 and rev-vdW-DF2 agree on the sign of the formation energy from the elements, and span 0.31 eV, or 58% of the largest. HSE06, screened hybrid, r²SCAN+rVV10 and rev-vdW-DF2 agree on its charge at mid-gap, though a level lies close to there. From the vacuum, the 4 functionals' (+1/0) levels span 0.24 eV, or 10% of HSE06's gap. From the vacuum, the 4 functionals' (0/-1) levels span 0.26 eV, or 10% of HSE06's gap.", "states": [{"charge": 1, "method": "HSE06", "net_spin_μB": 0, "structure": "One F lies 1.41 Å beyond the sheet's outer plane of atoms, in line with a site of S along the normal, with 1 S at 1.57 Å.", "Bader_charges_e": ["F -0.67"], "one_electron_levels_in_the_gap_eV": {"HSE06": ["1.81: empty, 52% on S, 38% on Mo, 10% on F"], "r²SCAN+rVV10 with spin–orbit coupling": ["1.18 (×2): empty", "1.84 (×2): empty"]}, "charge_correction_eV": 0.79, "nearest_atoms": ["F 0.00 0.00 2.97", "S 0.00 0.01 1.40", "S 1.56 -2.69 1.58", "S 3.11 0.00 1.58", "S -1.57 -2.69 1.58", "S -3.12 0.00 1.58", "S 1.55 2.71 1.58", "S -1.56 2.71 1.58", "Mo 1.58 0.92 0.01", "Mo 0.00 -1.83 0.01", "Mo -1.59 0.92 0.01"]}, {"charge": 0, "method": "HSE06", "net_spin_μB": 1, "structure": "One F lies 1.69 Å beyond the sheet's outer plane of atoms, leaning from its nearest atom, with 1 S at 1.82 Å.", "largest_moments_μB": ["F 0.30", "S 0.28", "Mo 0.20"], "Bader_charges_e": ["F -0.55"], "one_electron_levels_in_the_gap_eV": {"HSE06": ["0.20: up, filled, 46% on S, 39% on Mo, 15% on F", "1.66: down, empty, 44% on S, 37% on Mo, 19% on F"], "r²SCAN+rVV10 with spin–orbit coupling": ["0.21: filled", "1.05: empty"]}, "nearest_atoms": ["F 0.00 0.00 3.27", "S -0.56 0.32 1.57", "S 2.53 0.33 1.58", "S 0.98 -2.36 1.58", "S 0.97 3.01 1.58", "S -2.13 -2.35 1.59", "Mo 0.97 1.22 0.02", "Mo -0.57 -1.45 0.03"]}, {"charge": -1, "method": "HSE06", "net_spin_μB": 0, "structure": "One F lies 1.72 Å beyond the sheet's outer plane of atoms, in a hollow, with 3 S at 2.46 Å. No covalent bond's length joins the F to the sheet.", "Bader_charges_e": ["F -0.75"], "one_electron_levels_in_the_gap_eV": {"HSE06": ["0.15: filled, 57% on Mo, 29% on S, 14% on F"], "r²SCAN+rVV10 with spin–orbit coupling": ["0.10 (×2): filled", "0.15 (×2): filled", "0.19 (×2): filled"]}, "charge_correction_eV": 0.94, "nearest_atoms": ["F 0.00 0.00 3.29", "S -1.53 0.89 1.58", "S 0.01 -1.77 1.58", "S 1.54 0.89 1.58", "Mo -1.53 -0.89 0.01", "Mo 0.01 1.77 0.01", "Mo 1.54 -0.89 0.01"]}], "lowest_neutral_shapes_of_the_search": [{"method": "r²SCAN+rVV10, roughly, in the small cell", "above_the_lowest_eV": 0.0, "net_spin_μB": 1, "structure": "One F lies 1.70 Å beyond the sheet's outer plane of atoms, leaning from its nearest atom, with 1 S at 1.83 Å."}, {"method": "r²SCAN+rVV10, roughly, in the small cell", "above_the_lowest_eV": 0.02, "net_spin_μB": 1, "structure": "One F lies 1.77 Å beyond the sheet's outer plane of atoms, leaning from its nearest atom, with 1 S at 1.85 Å."}], "run_times": ["r²SCAN+rVV10 single point in our DFT code (48 atoms): 12 s on 4 vCPUs (AMD EPYC).", "r²SCAN+rVV10 rough relaxations of the search, up to eight in turn, in our DFT code, 16 runs (49 atoms): 97 to 11,566 s each on 4 vCPUs (AMD EPYC, Intel Xeon).", "relaxations with a learned potential, and not DFT (49 atoms): 13 s on one shared H100.", "relaxations with the learned potential PET-MAD, and not DFT (49 atoms): 112 s on 16 vCPUs (Intel Xeon).", "r²SCAN+rVV10 single point in our DFT code, 5 runs (108 to 109 atoms): 38 to 164 s each on 16 vCPUs (AMD EPYC, Intel Xeon).", "r²SCAN+rVV10 relaxation in our DFT code, 8 runs (109 atoms): 50 to 3,455 s each on 16 vCPUs (AMD EPYC, Intel Xeon).", "HSE06 single point in our DFT code (108 atoms): 137 s on 16 vCPUs (AMD EPYC).", "HSE06 relaxation in our DFT code, 7 runs (109 atoms): 12 to 43 s each on one H100.", "HSE06 search for a lower electronic state in our DFT code, 3 runs (109 atoms): 38 to 58 s each on one H100.", "r²SCAN+rVV10 search for a lower electronic state in our DFT code, 3 runs (109 atoms): 246 to 538 s each on 16 vCPUs (AMD EPYC, Intel Xeon).", "screened hybrid single point in our DFT code (108 atoms): 1,983 s on 16 vCPUs (Intel Xeon).", "screened hybrid single point with a search for a lower electronic state in our DFT code, 3 runs (109 atoms): 37 to 101 s each on one H100.", "rev-vdW-DF2 single point in our DFT code (108 atoms): 53 s on 16 vCPUs (Intel Xeon).", "rev-vdW-DF2 relaxation with a search for a lower electronic state in our DFT code, 3 runs (109 atoms): 94 to 422 s each on 16 vCPUs (AMD EPYC, Intel Xeon).", "r²SCAN+rVV10 spin–orbit single point in our DFT code (108 atoms): 14 s on one H100.", "r²SCAN+rVV10 spin–orbit single point with a search for a lower electronic state in our DFT code, 3 runs (109 atoms): 18 to 36 s each on one H100."]}